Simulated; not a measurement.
{"title": "Diffusion of Rh through OsAl, by Os vacancies", "series": ["Guests in OsAl, on the Os site", "Rh in intermetallic compounds, on a host atom's site"], "method": "Plane-wave PAW DFT in our DFT code, in a neutral periodic cell of the ideal crystal, of fixed size, at 0 K, with no zero-point energy or spin–orbit coupling. The learned potential PET-MAD-S 1.6 proposed starting structures, and gives none of the values. r²SCAN relaxed them with quicker settings: a 2×2×2 k-mesh, a smearing of 0.2 eV, coarser grids, larger cores for a host's late metals, and plane waves that fade out around 390 eV. r²SCAN's energies are single points at those structures, on a 5×5×5 mesh (interpolated from a coarser one) with that cutoff at 570 eV and a search for lower electronic and magnetic states, and are extrapolated from a smearing of 0.1 eV to none. PBEsol, RPBE and optB86b-vdW gave single points on the coarse mesh, with spin only where r²SCAN has moments and with those structures stretched to each one's own lattice, and take r²SCAN's correction for the mesh.", "search": "The potential found 7 forms and tried 25 paths between them. r²SCAN then made 6 relaxations, screened the saddles that could matter by single points, and made 2 climbing-image elastic bands, from bent starts. No saddle's vibrations were calculated. The search allows one vacancy, within 5.4 Å of the guest, and at most one host atom on a wrong site, so it leaves out clusters of vacancies. This is diffusion through the perfect lattice, while in a real film grain boundaries are often much faster.", "definitions": "The migration barrier is the highest saddle of the lowest path found on which the guest can travel without end, over the defect's lowest form. The pair has to travel as a whole, so the vacancy must also get round the guest, or leave it and come back. A binding energy is positive where the two attract. The activation energies are the highest saddle over the lone guest on its site, with and without the cost of making the vacancy, and hold at low temperature while few guests are paired. But where a vacancy costs less than the binding energy, most guests on these sites are paired in equilibrium, so the one with equilibrium vacancies counts from the pair, and equals the migration barrier. Clusters aren't allowed for. A guest that prefers another sort of site has to pay that difference too. A removed host atom goes to a reservoir at either of two limits. Each is where the host meets that pure element (hexagonal close-packed Os; face-centred cubic Al) or, if that comes first, where the other element's vacancies cost nothing. Each method has its own limits, which are named as in r²SCAN. These are outer bounds, which ignore antisites, the host's other compounds and any that the guest would form. A relaxation volume is by how much the defect would swell a free crystal, and directions are on the conventional cell's three axes.", "known_errors": "Against measurements, the main method's activation energies with equilibrium vacancies, taken at a pure element's chemical potential or midway between the two and not at these records' narrower limits, were 51% off on average (2.25 eV, and at worst 101% too high, for Mo in MoSi₂) for 10 cases in TiC, ZrC, NbC, NiAl, MoSi₂, TiSi₂, CoSi₂ and TiN, and 9 were too high. That misses our mark for the values. The other functionals erred alike. The cell's size and the search's limits explain a part. The rest, which wasn't tested, is probably that real samples are off stoichiometry, and diffuse by clusters of defects or along boundaries. So diffusion in a real film may be many decades faster. The barrier wasn't checked apart from the other terms. In tests, a final mesh 1.6 times as dense moved 9 barriers by 0.01 eV on average (0.4% of their size, and 0.03 eV at most), and 21 vacancies' formation energies by 0.03 eV on average (1.4% of their size, and 0.13 eV at most). Cells of twice the size moved 14 barriers by 0.09 eV on average (3.0% of their size, and 0.39 eV at most), and 12 vacancies' formation energies by 0.07 eV on average (2.3% of their size, and 0.29 eV at most). VASP in our DFT code's place moved 7 barriers by 0.01 eV on average (0.3% of their size, and 0.02 eV at most), and 4 vacancies' formation energies by 0.01 eV on average (0.3% of their size, and 0.02 eV at most). The search can miss a lower path or form. Of 53 routes that a test searched again, twice as hard and with other potentials, 4 ended with a saddle or a resting form over 0.1 eV lower, and 2 with one that much higher, by up to 23% of the barrier. Binding energies are less sure in proportion. The denser mesh moved 7 of them by 0.03 eV on average (9% of their size, and 0.06 eV at most), and the larger cells moved 10 by 0.04 eV (10%, and 0.14 eV at most).", "host": {"name": "OsAl", "structure": "CsCl type", "space_group": "Pm-3m (221)", "r²SCAN lattice constants, Å": [2.998, 2.998, 2.998], "r²SCAN bulk modulus, GPa": 253, "supercell": "108 sites, at least 12.72 Å from their images", "formation energy, eV per atom": {"r²SCAN": -0.44, "PBEsol": -0.35, "RPBE": -0.36, "optB86b-vdW": -0.37}, "r²SCAN mean Bader charges, e": {"Os": -2.29, "Al": 2.29}, "r²SCAN chemical potentials, in eV from the pure elements'": {"Os-rich": {"Os": 0.0, "Al": -0.89}, "Al-rich": {"Os": -0.89, "Al": 0.0}}}, "values": {"migration barrier, eV": {"r²SCAN": 2.96, "PBEsol": 3.1, "RPBE": 2.83, "optB86b-vdW": 2.9}, "vacancy's formation energy, eV": {"against pure Os": {"r²SCAN": 1.46, "PBEsol": 1.39, "RPBE": 1.25, "optB86b-vdW": 1.36}, "Os-rich": {"r²SCAN": 1.46, "PBEsol": 1.39, "RPBE": 1.25, "optB86b-vdW": 1.36}, "Al-rich": {"r²SCAN": 0.57, "PBEsol": 0.69, "RPBE": 0.53, "optB86b-vdW": 0.63}}, "activation energy with equilibrium vacancies, eV": {"Os-rich": {"r²SCAN": 4.3, "PBEsol": 4.38, "RPBE": 3.97, "optB86b-vdW": 4.15}, "Al-rich": {"r²SCAN": 3.42, "PBEsol": 3.67, "RPBE": 3.24, "optB86b-vdW": 3.41}}, "binding energy of the lowest pair, eV": {"r²SCAN": 0.12, "PBEsol": 0.12, "RPBE": 0.12, "optB86b-vdW": 0.11}, "activation energy at a fixed concentration of vacancies, eV": {"r²SCAN": 2.84, "PBEsol": 2.99, "RPBE": 2.71, "optB86b-vdW": 2.78}, "r²SCAN binding energy of a pair 5.19 Å apart, eV": 0.0, "the path's highest hop that moves the guest": {"in which": "the guest moves 3.02 Å", "its top over the lowest pair, eV": {"r²SCAN": 2.46, "PBEsol": 2.57, "RPBE": 2.29, "optB86b-vdW": 2.4}}, "directions": "That barrier is for travel in all three dimensions.", "agreement": "r²SCAN, PBEsol, RPBE and optB86b-vdW put the migration barrier from 2.83 to 3.10 eV, a spread of 9% of r²SCAN's value."}, "rates": {"about": "Each is log₁₀ of a rate in s⁻¹, as ν exp(−E/kT) with that functional's energy. ν is 2.9 THz, the frequency in a sine-shaped well of the limiting hop's r²SCAN height, length and mass. That leaves out the entropy and the number of equivalent hops, which can add two or more decades, and an error of 0.1 eV is 0.75 decades at 400 °C.", "one pair's passages over the highest saddle": {"100 °C": {"r²SCAN": -27.6, "PBEsol": -29.4, "RPBE": -25.8, "optB86b-vdW": -26.6}, "400 °C": {"r²SCAN": -9.7, "PBEsol": -10.8, "RPBE": -8.8, "optB86b-vdW": -9.2}, "800 °C": {"r²SCAN": -1.5, "PBEsol": -2.1, "RPBE": -0.9, "optB86b-vdW": -1.1}}}, "the lowest form, in r²SCAN": {"form": "The guest is on a site of Os, 0.01 Å from its centre. Empty site: Os (3.0 Å from the guest).", "guest's nearest atoms' distances, Å": {"Al": [2.59, 2.59, 2.6, 2.6, 2.61, 2.61, 2.61, 2.61], "Os": [2.99, 2.99, 2.99, 2.99, 3.01]}, "guest's Bader charge, e": -1.91, "guest's Bader volume, Å³": 22.2, "guest's moment, μB": 0.0, "relaxation volume, Å³": -2.2, "atoms around the guest (x y z from it, Å)": "Al -1.51 -1.51 -1.48; Al 1.51 1.51 -1.48; Al 1.51 -1.51 -1.48; Al -1.51 1.51 -1.48; Al 1.50 1.50 1.53; Al 1.50 -1.50 1.53; Al -1.50 1.50 1.53; Al -1.50 -1.50 1.53; Os 2.99 0.00 0.03; Os 0.00 2.99 0.03; Os 0.00 -2.99 0.03; Os -2.99 0.00 0.03; Os 0.00 0.00 -3.01"}, "the highest saddle, in r²SCAN": {"on a hop in which": "an atom of Os moves 3.05 Å", "that atom's nearest atoms' distances, Å": {"Al": [2.4, 2.4, 2.41, 2.41]}, "guest's nearest atoms' distances, Å": {"Al": [2.59, 2.59, 2.59, 2.59, 2.61, 2.61, 2.63, 2.63], "Os": [2.91, 3.01, 3.02, 3.04, 3.04, 3.34]}, "guest's Bader charge, e": -1.75, "guest's Bader volume, Å³": 21.0, "guest's moment, μB": 0.0, "relaxation volume, Å³": 1.7, "atoms around the guest (x y z from it, Å)": "Al 1.46 -1.69 1.30; Al 1.46 1.69 1.30; Al -1.49 -1.49 1.52; Al -1.49 1.48 1.52; Al 1.46 -1.53 -1.52; Al 1.47 1.53 -1.52; Al -1.57 -1.47 -1.52; Al -1.57 1.47 -1.52; Os 2.91 0.00 0.00; Os -0.03 0.00 -3.01; Os -3.02 0.00 0.04; Os -0.09 3.04 -0.05; Os -0.09 -3.04 -0.05; Os 1.45 0.00 3.01"}, "path": {"about": "Energies here are r²SCAN's with the quicker settings, over form A, which is the lowest with the final ones. These hops can be repeated without end, and each round advances the guest by 1.73 Å along [1 1 1] on average.", "forms": {"A": {"energy, eV": 0.0, "form": "The guest is on a site of Os, 0.01 Å from its centre. Empty site: Os (3.0 Å from the guest)."}, "B": {"energy, eV": 0.11, "form": "The guest is on a site of Os, 0.01 Å from its centre. Empty site: Os (4.2 Å from the guest)."}}, "hops": [{"from": "A", "to": "B", "in which": "an atom of Os moves 3.05 Å", "top, eV": 2.99}, {"from": "B", "to": "A", "in which": "an atom of Os moves 3.05 Å", "top, eV": 2.99}, {"from": "A", "to": "A", "in which": "the guest moves 3.02 Å", "top, eV": 2.53}]}, "run_times": ["r²SCAN relaxation of the perfect supercell, in our DFT code (108 atoms): 31 s on 16 vCPUs (AMD EPYC).", "r²SCAN single points at the full cutoff, on the fine mesh with a search for lower electronic states, and on the coarse mesh, in our DFT code, 7 runs (107 to 108 atoms): 37 to 56 s each on one H100.", "single points in PBEsol, RPBE, optB86b-vdW, in our DFT code, 4 runs (107 to 108 atoms): 10 to 28 s each on one H100.", "relaxations of a reference crystal or molecule in each functional, in our DFT code, 8 runs (1 to 2 atoms): 6 to 71 s each on 8 vCPUs (AMD EPYC, Intel Xeon).", "a search for forms and paths with the learned potential PET-MAD-S 1.6, which only proposes structures (107 atoms): 1,072 s on 8 vCPUs (AMD EPYC).", "a stretch of the search for the lowest path, which is many r²SCAN relaxations and elastic bands, in our DFT code (107 atoms): 49 s on one H100.", "a search for single sites' forms with the learned potential PET-MAD-S 1.6, which only proposes structures, 2 runs (107 to 108 atoms): 64 to 306 s each on 4 vCPUs (AMD EPYC, Intel Xeon).", "r²SCAN relaxations of one site, in our DFT code, 2 runs (107 to 108 atoms): 28 to 157 s each on 8 vCPUs (AMD EPYC, AMD EPYC 9755)."]}